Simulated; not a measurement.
{"material": "amorphous SiO₂/largely crystalline HfO₂ with an oxide layer of 75% P and 25% In", "family": "dipole layers between amorphous silica and largely crystalline hafnia", "design": {"dopant": "P", "codopant": "In", "share": 25}, "added_cations_1e14_per_cm2": {"In": 1.81, "P": 5.44}, "method": "Learned potentials made this structure. NEP89 quenched the two films, and PET-MAD relaxed them, and then, with every mass set to 25 u, melted the middle of the stack at 5000 K, held it at 3200 K for 4.5 ps, cooled it to 1400 K in 9 ps and then to 100 K, and relaxed it. r²SCAN at 500 eV (PAW, Γ point, dipole correction) then relaxed it for up to 12 steps, towards 0.12 eV/Å. Atoms tagged 0 stayed where the potentials put them, and those tagged 2 moved as one body. The undoped stacks' and crystalline oxides' values were calculated beforehand in the DFT code, with the same PAW files. A threshold shift is the vacuum step of a blank, which is the same stack with a layer of HfO₂, less this stack's. In trials with P alone, no chain of bonds joined the silica to the hafnia in 3 of 16 cells. The shift of such a cell is that of two separate faces with the oxide between them, and not of a bonded gate stack.", "check_against_measurements": "This method missed its check: for six elements, differences between mean shifts were 0.32 V off, where 0.25 was allowed and predicting no change gives 0.44. That supports a large change's direction, and not its size. The other quantities are unchecked. No measured shift was compared for In. No measured shift was compared for P.", "limits": "There is no silicon channel, gate metal or fixed charge, and the layer was put at the interface by hand. The potentials have no explicit long-range electrostatics. PET-MAD's energies favour large dipoles more than r²SCAN's do, so it probably exaggerates differences between layers. The slab's free faces can set its gap. The melt's height is fixed by an assumed volume for each oxide, which the added thickness mostly repeats.", "note": "This is one small glass. Its step scatters from glass to glass by 0.6 to 1.2 V, depending on the layer, so only the mean of many is a prediction. A state's shares are as the DFT code divides it among the atoms, and another division would give other shares.", "zero_of_the_shifts": "The blank only adds HfO₂ to HfO₂, which should shift nothing, yet its vacuum step lies 0.26 ± 0.05 V from that of the stack with no layer, for an unknown cause. So the zero of these shifts is unsure by about that much, and those from the blank were mostly more negative than the measured ones.", "threshold_shift_of_all_cells_V": {"mean": -0.354, "standard_error": 0.098, "cells": 124, "mean_from_the_stack_with_no_layer": -0.081}, "r2SCAN": {"vacuum_step_hafnia_less_silica_eV": -1.121, "slab_gap_eV": 4.13, "highest_filled_state_shares": {"O": 0.95, "Si": 0.0, "Hf": 0.04, "In": 0.01, "P": 0.0}, "lowest_empty_state_shares": {"O": 0.5, "Si": 0.01, "Hf": 0.19, "In": 0.26, "P": 0.04}, "threshold_shift_V": 0.347, "largest_force_left_eV_per_angstrom": 0.107, "dopants": {"In": {"effective_coordination_number": 5.09, "oxygen_bond_angstrom": 2.148, "share_of_its_oxygens_on_Si": 0.0, "share_of_its_oxygens_on_Hf": 0.64}, "P": {"effective_coordination_number": 3.91, "oxygen_bond_angstrom": 1.539, "share_of_its_oxygens_on_Si": 0.0, "share_of_its_oxygens_on_Hf": 0.68}}, "Si_O_Si_bridges": 48, "oxygens_on_one_Si": 0, "O_O_bonds": 0}, "structure_from_the_learned_potentials": {"cell_angstrom": [10.5, 10.5, 30.0], "elements": "O O O O O O Si O O O O Si O Si O O O O O O Si Si O O O Si O O Si Si O O Si O O O Si Si O O O Si O Si O Si O O O O O Si Si Si O O Si Si O Si O Si O Si O O O Si O O O Si O O O Hf O O O Hf Hf Hf O O O Hf Hf O O O O O O O O O O O Hf O O Hf O Hf O Hf O O Hf Hf O O Hf O O Hf Hf Hf O O O O O Hf Hf Hf O O O O O O Hf O O O Hf Hf O O Hf Hf O O In O P O P O In O O P O O P O O O O O P O O O P O O O", "tags": "10001101011011010100010001101011110100110100101110011000110110110010001012112222121121221212222111111221211221212112211222212111121221121112221211111111111111111111111111", "positions_angstrom": [[0.111, 5.538, 12.495], [0.661, 9.747, 8.143], [6.392, 0.08, 5.878], [7.056, 6.276, 7.768], [9.281, 1.089, 11.748], [6.585, 4.401, 9.603], [3.548, 4.322, 8.39], [1.25, 0.288, 12.529], [1.014, 5.761, 5.52], [1.819, 9.175, 10.545], [6.098, 8.0, 12.678], [2.032, 4.522, 5.819], [4.065, 6.807, 11.638], [6.574, 9.36, 9.921], [0.21, 8.219, 6.025], [8.635, 2.079, 9.418], [8.786, 9.761, 6.868], [3.616, 5.373, 9.588], [6.623, 9.384, 8.292], [3.448, 2.837, 9.037], [7.683, 5.137, 8.699], [4.666, 8.281, 11.885], [4.848, 4.446, 7.421], [6.923, 8.059, 5.943], [3.56, 4.6, 5.167], [10.324, 6.051, 9.48], [4.992, 4.269, 11.619], [0.083, 6.417, 7.932], [1.563, 10.264, 9.391], [8.781, 2.547, 7.892], [7.46, 8.1, 10.487], [2.502, 4.708, 11.916], [1.884, 9.314, 12.164], [3.453, 9.116, 12.611], [0.452, 0.403, 5.765], [0.633, 2.903, 11.979], [10.4, 6.648, 6.321], [6.131, 1.59, 6.445], [0.65, 4.752, 10.027], [8.835, 7.498, 12.635], [1.228, 3.154, 5.37], [0.952, 4.442, 11.613], [7.602, 1.926, 7.005], [0.953, 1.858, 6.331], [0.064, 7.255, 10.533], [5.069, 4.354, 5.814], [8.76, 5.752, 9.707], [5.078, 9.068, 10.513], [7.295, 2.859, 11.553], [2.431, 1.623, 6.94], [10.278, 2.245, 7.385], [0.385, 1.344, 11.611], [8.025, 1.579, 10.832], [3.51, 1.493, 8.133], [5.62, 2.829, 5.494], [5.017, 1.381, 7.599], [7.381, 7.278, 11.912], [6.551, 4.276, 11.232], [8.871, 6.285, 5.835], [3.811, 5.283, 11.2], [0.831, 1.05, 10.07], [7.275, 6.494, 6.176], [7.15, 5.665, 11.846], [10.356, 7.119, 12.149], [2.263, 4.556, 7.431], [8.531, 4.134, 7.76], [7.068, 0.299, 10.531], [10.399, 9.663, 6.698], [6.222, 5.468, 5.421], [3.064, 0.186, 8.942], [0.935, 8.146, 12.801], [7.186, 9.444, 6.757], [5.724, 1.016, 19.238], [4.091, 10.204, 24.821], [4.175, 6.629, 21.245], [9.412, 7.902, 20.685], [9.328, 2.558, 22.819], [7.587, 7.764, 24.775], [7.593, 10.207, 24.823], [5.838, 3.805, 24.403], [7.581, 5.128, 19.559], [7.59, 1.147, 23.298], [9.459, 1.079, 19.086], [7.647, 9.054, 20.715], [4.089, 2.511, 24.77], [0.443, 0.944, 17.72], [4.093, 6.392, 23.297], [9.34, 0.028, 23.009], [0.736, 9.015, 20.72], [4.088, 4.955, 24.829], [3.374, 2.911, 18.636], [2.334, 2.551, 22.818], [0.594, 4.951, 24.833], [9.335, 7.805, 22.817], [5.842, 0.028, 23.006], [9.25, 3.883, 19.151], [2.438, 5.198, 19.553], [2.205, 0.565, 18.843], [5.873, 2.642, 20.633], [7.54, 6.583, 21.203], [0.749, 1.341, 21.199], [5.843, 9.057, 24.395], [5.836, 2.555, 22.815], [2.562, 3.194, 20.832], [7.588, 4.956, 24.833], [9.412, 2.548, 20.663], [4.003, 7.232, 18.111], [0.584, 2.509, 24.773], [9.337, 3.806, 24.407], [5.771, 7.747, 20.693], [5.842, 5.276, 23.013], [4.34, 3.984, 20.854], [7.59, 6.395, 23.303], [5.88, 6.231, 19.361], [3.754, 1.425, 21.118], [2.344, 9.054, 24.396], [0.594, 6.389, 23.3], [7.574, 10.477, 19.346], [9.197, 6.375, 19.372], [2.35, 7.8, 22.811], [7.583, 2.513, 24.776], [4.097, 7.762, 24.769], [9.342, 5.279, 23.021], [2.211, 10.351, 20.723], [4.09, 1.142, 23.296], [0.34, 5.186, 19.386], [0.514, 6.459, 21.123], [7.645, 1.253, 21.007], [7.588, 3.724, 21.028], [0.599, 7.76, 24.767], [4.177, 9.584, 17.279], [2.342, 5.273, 23.01], [9.341, 9.058, 24.401], [6.021, 3.766, 18.955], [0.594, 3.83, 20.87], [0.592, 10.2, 24.826], [4.378, 5.075, 18.615], [4.162, 0.937, 17.956], [7.674, 5.454, 17.391], [2.338, 0.025, 23.007], [0.589, 1.141, 23.3], [2.34, 3.805, 24.403], [0.923, 7.285, 18.489], [5.843, 7.804, 22.811], [7.836, 7.552, 15.935], [0.674, 9.49, 17.25], [8.2, 0.257, 15.961], [3.71, 9.059, 20.489], [4.991, 8.322, 17.669], [5.252, 1.754, 16.491], [2.373, 7.349, 20.455], [5.262, 5.039, 16.715], [5.486, 2.695, 14.112], [2.323, 3.199, 17.432], [9.546, 0.97, 16.191], [7.493, 0.046, 17.292], [6.134, 2.301, 15.346], [5.884, 7.927, 16.515], [2.342, 1.858, 16.652], [2.76, 4.51, 16.892], [9.767, 7.454, 16.64], [7.064, 3.444, 16.005], [10.437, 8.236, 17.764], [8.314, 9.455, 15.198], [7.285, 1.203, 15.084], [0.91, 3.173, 18.078], [6.718, 4.974, 16.293], [5.933, 8.803, 18.85], [9.338, 8.83, 18.734], [7.085, 5.813, 15.057]]}, "structure_after_r2SCAN": {"cell_angstrom": [10.5, 10.5, 30.0], "elements": "O O O O O O Si O O O O Si O Si O O O O O O Si Si O O O Si O O Si Si O O Si O O O Si Si O O O Si O Si O Si O O O O O Si Si Si O O Si Si O Si O Si O Si O O O Si O O O Si O O O Hf O O O Hf Hf Hf O O O Hf Hf O O O O O O O O O O O Hf O O Hf O Hf O Hf O O Hf Hf O O Hf O O Hf Hf Hf O O O O O Hf Hf Hf O O O O O O Hf O O O Hf Hf O O Hf Hf O O In O P O P O In O O P O O P O O O O O P O O O P O O O", "tags": "10001101011011010100010001101011110100110100101110011000110110110010001012112222121121221212222111111221211221212112211222212111121221121112221211111111111111111111111111", "positions_angstrom": [[0.09, 5.556, 12.498], [0.661, 9.747, 8.143], [6.392, 0.08, 5.878], [7.056, 6.276, 7.768], [9.294, 1.103, 11.746], [6.578, 4.399, 9.586], [3.548, 4.322, 8.39], [1.257, 0.305, 12.529], [1.014, 5.761, 5.52], [1.803, 9.174, 10.548], [6.108, 8.017, 12.679], [2.032, 4.522, 5.819], [4.09, 6.825, 11.61], [6.585, 9.369, 9.919], [0.21, 8.219, 6.025], [8.655, 2.067, 9.411], [8.786, 9.761, 6.868], [3.587, 5.395, 9.571], [6.623, 9.384, 8.292], [3.448, 2.837, 9.037], [7.683, 5.137, 8.699], [4.666, 8.298, 11.885], [4.848, 4.446, 7.421], [6.923, 8.059, 5.943], [3.56, 4.6, 5.167], [10.31, 6.064, 9.479], [4.963, 4.268, 11.556], [0.083, 6.417, 7.932], [1.562, 10.269, 9.39], [8.781, 2.547, 7.892], [7.473, 8.106, 10.486], [2.489, 4.766, 11.919], [1.876, 9.329, 12.165], [3.445, 9.121, 12.606], [0.452, 0.403, 5.765], [0.643, 2.921, 11.977], [10.4, 6.648, 6.321], [6.131, 1.59, 6.445], [0.644, 4.779, 10.035], [8.807, 7.517, 12.681], [1.228, 3.154, 5.37], [0.947, 4.464, 11.617], [7.602, 1.926, 7.005], [0.953, 1.858, 6.331], [0.015, 7.28, 10.539], [5.069, 4.354, 5.814], [8.752, 5.757, 9.71], [5.093, 9.086, 10.52], [7.308, 2.864, 11.515], [2.431, 1.623, 6.94], [10.278, 2.245, 7.385], [0.394, 1.36, 11.609], [8.04, 1.58, 10.823], [3.51, 1.493, 8.133], [5.62, 2.829, 5.494], [5.017, 1.381, 7.599], [7.356, 7.268, 11.89], [6.529, 4.262, 11.216], [8.871, 6.285, 5.835], [3.801, 5.308, 11.179], [0.841, 1.059, 10.071], [7.275, 6.494, 6.176], [7.129, 5.669, 11.808], [10.348, 7.133, 12.152], [2.263, 4.556, 7.431], [8.531, 4.134, 7.76], [7.088, 0.296, 10.529], [10.399, 9.663, 6.698], [6.222, 5.468, 5.421], [3.064, 0.186, 8.942], [0.914, 8.165, 12.805], [7.186, 9.444, 6.757], [6.108, 1.174, 18.818], [4.471, 10.336, 24.401], [4.574, 6.801, 20.832], [9.783, 8.062, 20.273], [9.708, 2.689, 22.4], [7.968, 7.896, 24.356], [7.974, 10.338, 24.404], [6.219, 3.937, 23.984], [7.96, 5.287, 19.164], [7.97, 1.278, 22.879], [9.876, 1.266, 18.625], [8.012, 9.221, 20.32], [4.469, 2.643, 24.351], [0.804, 1.201, 17.22], [4.474, 6.523, 22.878], [9.721, 0.159, 22.59], [1.097, 9.16, 20.289], [4.468, 5.086, 24.409], [3.705, 3.124, 18.239], [2.714, 2.683, 22.398], [0.974, 5.083, 24.414], [9.716, 7.937, 22.398], [6.223, 0.16, 22.586], [9.633, 4.042, 18.759], [2.836, 5.477, 19.077], [2.539, 0.765, 18.404], [6.267, 2.801, 20.216], [7.904, 6.736, 20.793], [1.101, 1.468, 20.791], [6.223, 9.188, 23.976], [6.216, 2.686, 22.396], [2.974, 3.345, 20.439], [7.969, 5.088, 24.413], [9.806, 2.691, 20.234], [4.468, 7.445, 17.581], [0.964, 2.641, 24.354], [9.718, 3.938, 23.988], [6.161, 7.918, 20.262], [6.222, 5.407, 22.594], [4.722, 4.131, 20.512], [7.971, 6.526, 22.884], [6.269, 6.419, 18.936], [4.107, 1.554, 20.672], [2.724, 9.185, 23.976], [0.974, 6.52, 22.881], [7.975, 10.605, 18.894], [9.58, 6.528, 18.998], [2.73, 7.932, 22.392], [7.963, 2.645, 24.356], [4.478, 7.894, 24.349], [9.722, 5.411, 22.601], [2.557, 10.512, 20.27], [4.47, 1.274, 22.876], [0.728, 5.361, 18.937], [0.903, 6.607, 20.708], [8.047, 1.394, 20.557], [7.964, 3.866, 20.62], [0.979, 7.891, 24.348], [4.62, 9.822, 16.847], [2.722, 5.405, 22.591], [9.722, 9.19, 23.981], [6.355, 3.947, 18.559], [1.016, 3.971, 20.398], [0.972, 10.332, 24.407], [4.776, 5.311, 18.138], [4.526, 1.14, 17.576], [8.121, 5.579, 17.056], [2.719, 0.157, 22.588], [0.97, 1.273, 22.881], [2.72, 3.937, 23.984], [1.193, 7.499, 17.975], [6.223, 7.936, 22.392], [8.206, 7.911, 15.132], [0.889, 9.746, 16.816], [8.575, 0.569, 15.474], [4.063, 9.222, 20.019], [5.45, 8.548, 17.181], [5.616, 2.021, 16.151], [2.757, 7.503, 20.071], [5.719, 5.299, 16.295], [5.75, 3.042, 13.826], [2.712, 3.433, 16.992], [9.892, 1.334, 15.696], [7.927, 0.253, 16.812], [6.467, 2.583, 15.001], [6.341, 8.218, 16.006], [2.703, 2.088, 16.225], [3.233, 4.703, 16.433], [9.991, 7.737, 16.16], [7.473, 3.653, 15.631], [10.686, 8.453, 17.306], [8.752, 9.837, 14.608], [7.561, 1.463, 14.645], [1.277, 3.482, 17.575], [7.189, 5.196, 15.938], [6.374, 8.981, 18.394], [9.615, 9.004, 18.333], [7.577, 5.995, 14.69]]}, "run_times": ["melt and quench of 2 cells with the learned potential PET-MAD, 64 runs (170 atoms): 2,141 to 4,055 s each on 4 vCPUs (AMD EPYC, Intel Xeon).", "r²SCAN relaxation, 128 runs (170 atoms): 120 to 1,456 s each on 16 vCPUs (AMD EPYC, Intel Xeon).", "HSE06 single point, 4 runs (170 atoms): 403 to 1,291 s each on 16 vCPUs (AMD EPYC, Intel Xeon)."]}